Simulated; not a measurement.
{"formula": "CaSn2O2(PO4)2", "space_group": "Fddd", "property": "band gap under pressure", "method": {"name": "r²SCAN, from cells of slightly less and more volume with the shape and atoms relaxed, at 0 K", "program": "dft", "known_error": "In our tests of r²SCAN on nine mostly stiff crystals without moments, the gap's dE/d ln V was on average 1.0 eV from the measured one and its dE/dP 7 meV per GPa, though a soft crystal's error per GPa can be many times that."}, "notes": ["The slopes leave out spin–orbit coupling, which can change them.", "The remaining notes are on the crystal's structure and ground state.", "The gap in r²SCAN is typically 20 to 30% too narrow, by our tests."], "values": {"gap_slope_with_pressure_meV_per_GPa": 38.0, "gap_slope_with_log_volume_eV": -4.72, "least_direct_gap_slope_with_log_volume_eV": -4.64, "hydrostatic_bulk_modulus_GPa": 124}, "structure": {"origin_choice": 2, "cell": {"a": 7.512, "b": 11.807, "c": 16.413}, "sites": [["Ca", "8a", 0.125, 0.125, 0.125], ["Sn", "16d", 0.5, 0.5, 0.5], ["P", "16g", 0.125, 0.125, 0.3301], ["O", "16g", 0.125, 0.125, 0.5467], ["O", "32h", 0.0368, 0.3651, 0.5232], ["O", "32h", 0.1032, 0.0201, 0.8643]], "relaxed_in": "r²SCAN", "starting_structure": "a calculated one from the Materials Project"}, "ground_state": {"method": "r²SCAN", "program": "dft", "energy_above_hull_meV_per_atom": 64, "band_gap_eV": 3.34, "band_gap_with_spin_orbit_eV": 3.34, "magnetic_order": "none"}, "notes_on_the_results": {"notes": ["With 2% less and more volume (steps of 0.02 in ln V), and the shape and atoms relaxed, the pressure changes by +2.60 and −2.38 GPa, which is a bulk modulus of 124 GPa. Each 1% of volume changes a by 0.21%, b by 0.38% and c by 0.41%.", "The r²SCAN gap changes by +92 meV when squeezed and by −97 meV when stretched, so dE/d ln V is −4.72 eV and dE/dP is 38.0 meV per GPa.", "The least direct gap changes by +90 meV when squeezed and by −96 meV when stretched, so its dE/d ln V is −4.64 eV and its dE/dP is 37.3 meV per GPa.", "The remaining notes are on the crystal's structure and ground state.", "The crystal's relaxation began in space group Fdd2 with 30 atoms in the primitive cell, and ended within 0.03 Å of the higher symmetry of space group Fddd."]}, "run_times": {"this_property": ["r²SCAN relaxation in a fixed cell, 8 runs (30 atoms, 135 k-points): from 18 s (2 steps) to 77 s (3 steps) on 16 vCPUs, summing to 7.3 min.", "r²SCAN single point with band energies, 3 runs (30 atoms, 32 k-points): from 14 s (bands at 42 k-points) to 25 s (bands at 24 k-points) on 16 vCPUs, summing to 58 s.", "Together these used 2.2 vCPU-hours."]}}